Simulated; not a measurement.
{"what": "Modifying a surface, as before an etch: added HF, on fluorinated α-Al₂O₃(0001), with 15.3 bridging F per nm²", "coverage": "1 HF molecule in the cell, which is 0.7 per nm², or 1/7 for each (1×1) cell of the unreconstructed face", "series": "The coverage changes, through 1, 2, 4, 6 and 8 in the cell.", "method": "Plane-wave PAW DFT in our DFT code, with a smooth cutoff centred on 570 eV, a Γ-centred 2×2 mesh, a dipole correction, and Gaussian smearing of 0.02 eV, extrapolated to zero. Slabs and gases were relaxed in r²SCAN+rVV10. RPBE, rev-vdW-DF2 and HSE06 are single points on the r²SCAN+rVV10 structures and lattice, and of those only rev-vdW-DF2 has dispersion. The cell keeps the untreated lattice, so a modified layer can be strained. Energies have no zero-point, thermal or spin–orbit terms, and none is a barrier. Each slab's energy had a search for lower electronic states, spin-polarised ones included (a lighter one in HSE06). Each gas is the lowest of a few shapes, in each functional's own lowest spin, which needn't be the measured ground state.", "starting_surface": "Al₄₂F₄₂O₄₂, over 137.0 Å². The slab was cut from the bulk crystal, with 4 Al–O₃–Al layers, of which the lowest is held. Each outer Al and its three O were replaced by three F. Its back has the same ending, which is held too.", "search": "Basin hopping with short anneals, on the learned potentials PET-MAD-XS and PET-MAD-S (1.6), which have no spin, tried 3,821 structures, with the added atoms on the surface, in its bonds and beneath it. The lowest structures at a neighbouring coverage (after a further search) were also tried here, first on a learned potential. The surface's own atoms could move, but none was added or lost. A structure didn't count if a molecule had come off (but for a hydride that hydrogen bonds hold), if two like added atoms had bonded, if one lay among the held atoms, or if it stood over 6 Å above the starting top. DFT calculated 5 of them and relaxed 3, with PET-MAD-S choosing the optimiser's steps. The lowest in this cell needn't be the real surface's form, nor one that it can reach.", "known_errors": "This surface's values haven't been checked against measurements. On elemental metals, r²SCAN+rVV10 overbound 14 measured adatoms by a mean 12% of their bonds (0.41 eV), and RPBE erred by 5%. Against nine measured enthalpies of reactions among main-group gases, the bare electronic energies were off by a mean 2% (0.16 eV) in r²SCAN+rVV10, 8% in RPBE, 5% in rev-vdW-DF2 and 2% in HSE06. Against four of tungsten's fluorides, which also lack spin–orbit coupling, r²SCAN+rVV10 overbound by a mean 7% (0.9 eV). Removal energies haven't been checked against measurements, and aren't etch rates. They can jump by several eV between coverages, with how well the hole heals. Of about 1,600 whose remaining atoms another calculation also reached, a fifth were over 10% lower with the rest in its lowest known form. RPBE's removal energies can be far below the others'. In one test each on Si, TiN and HfO₂, relaxing the slabs in RPBE at its own volume raised them by 1, 5 and 19% (up to 0.65 eV), which closed under a fifth of that difference. A second search, twice as hard and from another seed, ended over 0.05 eV a cell above or below the first in 3 of 78 plain overlayers, and in 33 of 76 rebuilt layers. Those 33 differed by a median 3% of the mean reaction energy (0.04 eV), and four by over 10%. On the same structures and one k-point, VASP differed from our DFT code by a mean 0.7% in both 173 reaction energies (0.01 eV) and 100 removal energies (0.03 eV).", "lowest_structure_in_r²SCAN+rVV10": "The added atoms lie on the surface, and break none of its back bonds. Still whole: 1 of the 1 HF.", "reaction_energies_eV (negative is downhill)": [{"reaction": "HF(g) → HF(surface, split or whole)", "mean_from_the_starting_surface": {"r²SCAN+rVV10": -0.16, "RPBE": 0.04, "rev-vdW-DF2": -0.12, "HSE06": -0.05}, "methods_on_its_sign": "they disagree, though the two with dispersion agree"}], "taking_off_an_atom": {"about": "The energy to take one atom of the surface into the gas, alone or with ligands from within 5 Å. PET-MAD-S ranked up to 12 unlike atoms that have enough within that reach, mostly with only their own and the nearest others, and DFT relaxed what the easiest of those left behind. That had no further search, so each value is an upper bound on its reaction's energy in this cell. A lone atom was taken from a modified site. Bonds and moves are net changes, since a like atom can drop into the hole. Only these products were tried.", "from_this_surface": [{"leaves_as": "AlF₃(g)", "its_unpaired_electrons_in_r²SCAN+rVV10": 0, "energy_eV": {"r²SCAN+rVV10": 3.78, "RPBE": 1.9, "rev-vdW-DF2": 3.09, "HSE06": 2.98}, "methods_on_the_sign": "they agree", "bonds_cut": {"Al–O": 3, "Al–F": 3, "F–H": 1}, "net_bonds_gained_by_the_rest": {"O–H": 1}, "its_ligands": "It had 3 of its 3 ligands, but by the net change it left 1 of those behind, and took 1 from other atoms.", "atoms_tried": 12, "largest_move_of_the_rest_Å": 3.05}]}, "the_modified_layer": {"about": "All in r²SCAN+rVV10, as means over each group. For the surface's own atoms, two numbers are the values before and after the modification. Bonds are judged by distance. A back bond joins two of the starting surface's atoms, other than H and terminal groups, and counts as broken once it's 25% longer or another atom has gone into it. ICOHP (more negative for a stronger covalent bond, and not a bond energy) and the bond order ICOBI come from our DFT code's own, still provisional projection, and compare only between bonds of the same elements. Bader's charges are left out where their basins are in doubt. Löwdin's depend on the projection, and show only trends.", "added_atoms": [{"atoms": "1 F, bonded to 1 H", "height_over_those_Å": 0.81, "Bader_charge_e": -0.73, "Löwdin_charge_e": -0.46, "F–H": {"length_Å": 0.924, "ICOHP_eV": -9.79, "ICOBI": 0.72}}, {"atoms": "1 H, bonded to 1 F", "height_over_those_Å": -0.81, "Bader_charge_e": 0.73, "Löwdin_charge_e": 0.49, "H–F": {"length_Å": 0.924, "ICOHP_eV": -9.79, "ICOBI": 0.72}}], "lowest_and_highest_added_atom_over_the_starting_top_Å": [1.55, 2.37], "mean_distance_to_the_nearest_like_added_atom_Å": {"F": 12.58, "H": 12.58}, "broken_back_bonds_in_the_cell": 0, "held_by_hydrogen_bonds_alone": {"HF": 1}}, "levels_eV": {"about": "The edges are the highest filled and lowest empty levels on the mesh, from the vacuum over the top face. The whole slab's are often states of its untreated back. They are a thin slab's, which may be surface states, and aren't the bulk's ionisation energy or electron affinity.", "edges": {"r²SCAN+rVV10": {"before": {"whole_slab": [-9.32, -1.61]}, "after": {"whole_slab": [-9.76, -2.05]}}, "HSE06": {"before": {"whole_slab": [-10.19, -1.5]}, "after": {"whole_slab": [-10.64, -1.93]}}}, "rise_of_the_vacuum_level_over_the_held_atoms'_potential": {"r²SCAN+rVV10": 0.44, "RPBE": 0.43, "rev-vdW-DF2": 0.44, "HSE06": 0.45}}, "other_structures": {"others_that_r²SCAN+rVV10_relaxed_to_within_0.01_to_0.2_eV_a_cell": 0, "some_with_other_sites_or_bonds (which needn't be the next lowest)": [{"r²SCAN+rVV10_energy_above_this_one_eV_a_cell": 0.23, "added_atoms": "1 F bonded to 3 Al, with at least one of those over 0.6 Å above it; 1 H bonded to 1 O. Broken bonds of the surface's own: 6. New ones: 1."}]}, "structure": {"about": "Relaxed in r²SCAN+rVV10, in Cartesian Å, and without its 56 deepest atoms.", "cell": [[12.576, 0.0, 0.0], [-6.288, 10.891, 0.0], [0.0, 0.0, 26.0]], "added": ["F 9.13 4.08 10.68", "H 9.53 3.89 9.86"], "others": ["F -1.94 3.53 8.32", "F 9.60 1.26 8.31", "F -4.77 10.58 8.31", "F -1.38 6.13 8.31", "F -2.28 10.80 8.31", "F 3.11 4.58 8.31", "F 2.57 1.96 8.31", "F 4.21 7.47 8.31", "F 0.62 4.35 8.31", "F 6.70 7.69 8.31", "F -0.28 9.02 8.31", "F 2.21 9.25 8.31", "F 5.26 9.74 8.31", "F 7.06 0.40 8.31", "F 6.16 5.07 8.31", "F 1.67 6.62 8.31", "F -2.83 8.18 8.31", "F 5.11 2.80 8.31", "F -0.49 1.47 8.30", "F 7.61 3.03 8.30", "F 8.71 5.90 8.30", "Al 7.19 6.22 7.48", "Al 3.60 3.11 7.48", "Al -1.80 9.34 7.48", "Al 0.00 0.00 7.48", "Al 2.70 7.78 7.48", "Al 8.08 1.55 7.47", "Al -0.89 4.68 7.47", "Al 2.70 0.52 7.16", "Al 5.39 8.30 7.16", "Al 0.90 9.85 7.16", "Al 1.80 5.19 7.16", "Al 6.29 3.63 7.16", "Al -2.69 6.74 7.16", "Al 10.78 2.07 7.15", "O -0.62 3.22 6.25", "O 8.36 0.11 6.24", "O 1.11 0.96 6.24", "O 2.21 3.59 6.24", "O -3.18 9.82 6.24", "O 5.80 6.71 6.24", "O 6.56 9.45 6.24", "O 9.20 2.52 6.24", "O -0.68 10.30 6.24", "O 8.30 7.18 6.24", "O 1.31 8.26 6.24", "O -2.28 5.15 6.24", "O 3.87 1.67 6.24", "O 3.81 8.74 6.24", "O 2.97 6.34 6.24", "O -1.52 7.89 6.24", "O 4.71 4.07 6.24", "O 7.46 4.78 6.24", "O 6.70 2.04 6.24", "O 11.19 0.48 6.24", "O 0.22 5.63 6.24", "Al 0.90 2.59 5.43", "Al -4.49 8.82 5.43", "Al 5.39 1.04 5.43", "Al 4.49 5.70 5.43", "Al 0.00 7.26 5.42", "Al 3.59 10.37 5.42", "Al 8.98 4.15 5.42", "Al 7.19 6.22 4.88", "Al 3.59 3.11 4.88", "Al -1.80 9.34 4.88", "Al 2.70 7.78 4.88", "Al -6.29 10.89 4.88", "Al 8.08 1.56 4.88", "Al -0.90 4.67 4.88"]}, "run_times": ["r²SCAN+rVV10 relaxation of the starting surface in our DFT code, with other functionals' single points (126 atoms): 353 s on 16 vCPUs (AMD EPYC).", "r²SCAN+rVV10 relaxations of a gas in our DFT code, with other functionals' single points, 2 runs (2 to 4 atoms): 85 to 1,851 s each on 8 vCPUs (AMD EPYC).", "relaxations with the treatment undone, on the learned potential PET-MAD-S (1.6): 26 s on 16 vCPUs (Intel Xeon 6975P-C).", "HSE06 single points in our DFT code, from r²SCAN+rVV10's states (126 atoms): 35 s on one H100.", "basin hopping on the learned potentials PET-MAD-XS and PET-MAD-S (1.6), 3 runs (128 atoms): 1,370 to 1,798 s each on 16 vCPUs (AMD EPYC, Intel Xeon).", "r²SCAN+rVV10 relaxations of a coverage's candidates in our DFT code, with other functionals' single points (128 atoms): 716 s on 16 vCPUs (AMD EPYC).", "relaxations with a learned potential, and not DFT (128 atoms): 1 s on one shared H100.", "r²SCAN+rVV10 relaxations of the surfaces that products leave behind, in our DFT code, with other functionals' single points (124 atoms): 325 s on 16 vCPUs (AMD EPYC).", "HSE06 single points in our DFT code, from r²SCAN+rVV10's states (128 atoms): 49 s on one H200."]}